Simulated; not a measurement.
{"series": "Fluorite oxides with 2 La on cation sites and 2 Ta on cation sites, in a cell of 32 formula units, as a (001) film at -2% strain", "what_changes": "the host", "about": "These values are gathered from the members' own records, and the series may have further members that aren't given here. A pair of members is compared in the methods that have both. The methods disagree on it if two put it in opposite orders, each by more than any stated margin, and it's otherwise too close to tell if one is within that margin. Signs are counted likewise. A percentage is null where the mean size is within the margin. Agreement between methods doesn't show that they're right.", "quantities": [{"quantity": "the monoclinic (P2₁/c) phase's energy over that of the polar phase in the film's named orientation, in meV per formula unit", "methods_and_checks": ["DFT, from structures that the learned potential PET-MAD proposed. Each semilocal functional has its own relaxations, and any other method is a single point on those of r²SCAN+rVV10. A film is a bulk cell, strained from its own composition's stress-free polar phase. This phase takes its lowest orientation on that plane in r²SCAN+rVV10, while the polar one that it's set against isn't turned. The other methods mostly keep that orientation, which needn't be their lowest. The nearest checks against measurements follow, for r²SCAN+rVV10. The tetragonal phase's energy over the monoclinic's at 0 K, against the heats of that change in hot HfO2 and ZrO2: 28% too high on 2 values (mark 30%); the change is 98% off. This missed our marks. Whether the dopants with which one lab found a high remanent polarisation (Y, La, Sr, Ba, Nd, Sm and Er) favour polar over monoclinic HfO2, at 6.25%, more than those with a low one (Al, Ga, In, Mg, Co and Ni): 42 of 42 pairs go the right way. This met our marks. The order within either group wasn't tested. Which way HfO2's phases move with more Y, Sr, Ba, Mg or Ce, against experiment: 5 of 6 go the right way. This met our marks. The wrong one is Mg's."], "members": [{"member": "Hf0.5Zr0.5O2", "r²SCAN+rVV10": -8.7, "r²SCAN": -26.7, "PBEsol": -25.1, "LDA": -9.5, "HSE06": -36.5}, {"member": "HfO2", "r²SCAN+rVV10": -13.0, "r²SCAN": -30.9, "PBEsol": -28.9, "LDA": -15.0, "HSE06": -36.9}, {"member": "ZrO2", "r²SCAN+rVV10": -6.4, "r²SCAN": -23.2, "PBEsol": -22.3, "LDA": -6.4, "HSE06": -27.8}], "agreement": {"margin": 2.0, "all methods": {"on_each_member's_sign": {"agree": 3, "disagree": 0}, "on_each_pair's_order": {"agree": 2, "disagree": 0, "too_close_to_tell": 1}}, "r²SCAN against r²SCAN+rVV10": {"on_each_member's_sign": {"agree": 3, "disagree": 0}, "on_each_pair's_order": {"agree": 3, "disagree": 0}, "mean_difference": -17.6, "mean_absolute_difference_as_percent_of_the_mean_size": 187.5, "mean_absolute_difference_in_changes_between_members_as_percent_of_their_mean_size": 18.2}, "PBEsol against r²SCAN+rVV10": {"on_each_member's_sign": {"agree": 3, "disagree": 0}, "on_each_pair's_order": {"agree": 3, "disagree": 0}, "mean_difference": -16.1, "mean_absolute_difference_as_percent_of_the_mean_size": 171.5, "mean_absolute_difference_in_changes_between_members_as_percent_of_their_mean_size": 7.6}, "LDA against r²SCAN+rVV10": {"on_each_member's_sign": {"agree": 3, "disagree": 0}, "on_each_pair's_order": {"agree": 3, "disagree": 0}, "mean_difference": -0.933, "mean_absolute_difference_as_percent_of_the_mean_size": 10.0, "mean_absolute_difference_in_changes_between_members_as_percent_of_their_mean_size": 30.3}, "HSE06 against r²SCAN+rVV10": {"on_each_member's_sign": {"agree": 3, "disagree": 0}, "on_each_pair's_order": {"agree": 2, "disagree": 0, "too_close_to_tell": 1}, "mean_difference": -24.4, "mean_absolute_difference_as_percent_of_the_mean_size": 260.1, "mean_absolute_difference_in_changes_between_members_as_percent_of_their_mean_size": 97.0}}}, {"quantity": "the tetragonal (P4₂/nmc) phase's energy over that of the polar phase in the film's named orientation, in meV per formula unit", "methods_and_checks": ["DFT, from structures that the learned potential PET-MAD proposed. Each semilocal functional has its own relaxations, and any other method is a single point on those of r²SCAN+rVV10. A film is a bulk cell, strained from its own composition's stress-free polar phase. This phase takes its lowest orientation on that plane in r²SCAN+rVV10, while the polar one that it's set against isn't turned. The other methods mostly keep that orientation, which needn't be their lowest. The nearest checks against measurements follow, for r²SCAN+rVV10. The tetragonal phase's energy over the monoclinic's at 0 K, against the heats of that change in hot HfO2 and ZrO2: 28% too high on 2 values (mark 30%); the change is 98% off. This missed our marks. Whether the dopants with which one lab found a high remanent polarisation (Y, La, Sr, Ba, Nd, Sm and Er) favour polar over monoclinic HfO2, at 6.25%, more than those with a low one (Al, Ga, In, Mg, Co and Ni): 42 of 42 pairs go the right way. This met our marks. The order within either group wasn't tested. Which way HfO2's phases move with more Y, Sr, Ba, Mg or Ce, against experiment: 5 of 6 go the right way. This met our marks. The wrong one is Mg's."], "members": [{"member": "Hf0.5Zr0.5O2", "note": "Its own record lists a doubt. Of the Hf and Zr that could have eight bonds in the tetragonal cell, fewer keep them in r²SCAN (21%) than in r²SCAN+rVV10 (100%). So that cell has distorted there, and part of the difference between the functionals is one of structure.", "r²SCAN+rVV10": 12.4, "PBEsol": 10.8, "LDA": -1.2, "HSE06": 10.9}, {"member": "HfO2", "note": "Its own record lists a doubt. The cell that is listed as tetragonal is so only on average. It has distorted with the cell's own period, and only 32% of the Hf and Zr that could have eight bonds keep them. An undistorted tetragonal phase would lie higher.", "r²SCAN+rVV10": 23.9, "r²SCAN": 15.8, "PBEsol": 19.1, "LDA": 22.9, "HSE06": 7.3}, {"member": "ZrO2", "r²SCAN+rVV10": -7.0, "r²SCAN": -2.5, "PBEsol": -7.1, "LDA": -23.7, "HSE06": -1.0}]}, {"quantity": "the best-oriented polar phase's energy over that of the polar phase in the film's named orientation, in meV per formula unit", "methods_and_checks": ["DFT, from structures that the learned potential PET-MAD proposed. Each semilocal functional has its own relaxations, and any other method is a single point on those of r²SCAN+rVV10. A film is a bulk cell, strained from its own composition's stress-free polar phase. This phase takes its lowest orientation on that plane in r²SCAN+rVV10, while the polar one that it's set against isn't turned. The other methods mostly keep that orientation, which needn't be their lowest. The nearest checks against measurements follow, for r²SCAN+rVV10. The tetragonal phase's energy over the monoclinic's at 0 K, against the heats of that change in hot HfO2 and ZrO2: 28% too high on 2 values (mark 30%); the change is 98% off. This missed our marks. Whether the dopants with which one lab found a high remanent polarisation (Y, La, Sr, Ba, Nd, Sm and Er) favour polar over monoclinic HfO2, at 6.25%, more than those with a low one (Al, Ga, In, Mg, Co and Ni): 42 of 42 pairs go the right way. This met our marks. The order within either group wasn't tested. Which way HfO2's phases move with more Y, Sr, Ba, Mg or Ce, against experiment: 5 of 6 go the right way. This met our marks. The wrong one is Mg's."], "members": [{"member": "Hf0.5Zr0.5O2", "r²SCAN+rVV10": -22.3, "r²SCAN": -20.3, "PBEsol": -21.4, "LDA": -23.0, "HSE06": -25.7}, {"member": "HfO2", "r²SCAN+rVV10": -23.0, "r²SCAN": -21.2, "PBEsol": -22.0, "LDA": -23.6, "HSE06": -32.0}, {"member": "ZrO2", "r²SCAN+rVV10": -22.2, "r²SCAN": -20.4, "PBEsol": -21.2, "LDA": -23.2, "HSE06": -20.2}], "agreement": {"margin": 2.0, "all methods": {"on_each_member's_sign": {"agree": 3, "disagree": 0}, "on_each_pair's_order": {"agree": 0, "disagree": 0, "too_close_to_tell": 3}}, "r²SCAN against r²SCAN+rVV10": {"on_each_member's_sign": {"agree": 3, "disagree": 0}, "on_each_pair's_order": {"agree": 0, "disagree": 0, "too_close_to_tell": 3}, "mean_difference": 1.87, "mean_absolute_difference_as_percent_of_the_mean_size": 8.3, "mean_absolute_difference_in_changes_between_members_as_percent_of_their_mean_size": null}, "PBEsol against r²SCAN+rVV10": {"on_each_member's_sign": {"agree": 3, "disagree": 0}, "on_each_pair's_order": {"agree": 0, "disagree": 0, "too_close_to_tell": 3}, "mean_difference": 0.967, "mean_absolute_difference_as_percent_of_the_mean_size": 4.3, "mean_absolute_difference_in_changes_between_members_as_percent_of_their_mean_size": null}, "LDA against r²SCAN+rVV10": {"on_each_member's_sign": {"agree": 3, "disagree": 0}, "on_each_pair's_order": {"agree": 0, "disagree": 0, "too_close_to_tell": 3}, "mean_difference": -0.767, "mean_absolute_difference_as_percent_of_the_mean_size": 3.4, "mean_absolute_difference_in_changes_between_members_as_percent_of_their_mean_size": null}, "HSE06 against r²SCAN+rVV10": {"on_each_member's_sign": {"agree": 3, "disagree": 0}, "on_each_pair's_order": {"agree": 0, "disagree": 0, "too_close_to_tell": 3}, "mean_difference": -3.47, "mean_absolute_difference_as_percent_of_the_mean_size": 21.3, "mean_absolute_difference_in_changes_between_members_as_percent_of_their_mean_size": null}}}, {"quantity": "the polar phase's gap, in eV", "methods_and_checks": ["DFT, from structures that the learned potential PET-MAD proposed. Each semilocal functional has its own relaxations, and any other method is a single point on those of r²SCAN+rVV10. A film is a bulk cell, strained from its own composition's stress-free polar phase. The gap counts a defect's level. The nearest checks against measurements follow. The HSE06 gap, against a film of Hf0.5Zr0.5O2: 6% too high on 1 value (mark 10%). This met our marks."], "members": [{"member": "Hf0.5Zr0.5O2", "r²SCAN+rVV10": 4.12, "r²SCAN": 4.12, "PBEsol": 3.61, "LDA": 3.6, "HSE06": 5.25}, {"member": "HfO2", "r²SCAN+rVV10": 4.15, "r²SCAN": 4.16, "PBEsol": 3.65, "LDA": 3.64, "HSE06": 5.31}, {"member": "ZrO2", "r²SCAN+rVV10": 4.09, "r²SCAN": 4.09, "PBEsol": 3.57, "LDA": 3.57, "HSE06": 5.21}], "agreement": {"margin": 0.03, "all methods": {"on_each_member's_sign": {"agree": 3, "disagree": 0}, "on_each_pair's_order": {"agree": 1, "disagree": 0, "too_close_to_tell": 2}}, "r²SCAN against r²SCAN+rVV10": {"on_each_member's_sign": {"agree": 3, "disagree": 0}, "on_each_pair's_order": {"agree": 1, "disagree": 0, "too_close_to_tell": 2}, "mean_difference": 0.00333, "mean_absolute_difference_as_percent_of_the_mean_size": 0.1, "mean_absolute_difference_in_changes_between_members_as_percent_of_their_mean_size": 16.7}, "PBEsol against r²SCAN+rVV10": {"on_each_member's_sign": {"agree": 3, "disagree": 0}, "on_each_pair's_order": {"agree": 1, "disagree": 0, "too_close_to_tell": 2}, "mean_difference": -0.51, "mean_absolute_difference_as_percent_of_the_mean_size": 12.4, "mean_absolute_difference_in_changes_between_members_as_percent_of_their_mean_size": 33.3}, "LDA against r²SCAN+rVV10": {"on_each_member's_sign": {"agree": 3, "disagree": 0}, "on_each_pair's_order": {"agree": 1, "disagree": 0, "too_close_to_tell": 2}, "mean_difference": -0.517, "mean_absolute_difference_as_percent_of_the_mean_size": 12.5, "mean_absolute_difference_in_changes_between_members_as_percent_of_their_mean_size": 16.7}, "HSE06 against r²SCAN+rVV10": {"on_each_member's_sign": {"agree": 3, "disagree": 0}, "on_each_pair's_order": {"agree": 1, "disagree": 0, "too_close_to_tell": 2}, "mean_difference": 1.14, "mean_absolute_difference_as_percent_of_the_mean_size": 27.6, "mean_absolute_difference_in_changes_between_members_as_percent_of_their_mean_size": 66.7}}}, {"quantity": "the barrier to uniform reversal by the tetragonal structure, in meV per formula unit", "methods_and_checks": ["DFT, from structures that the learned potential PET-MAD proposed. Each semilocal functional has its own relaxations, and any other method is a single point on those of r²SCAN+rVV10. A film is a bulk cell, strained from its own composition's stress-free polar phase. A barrier is its top over the starting state, so it leaves out the larger climb from any lower structure on the way. Barriers have no measured values. The nearest checks against measurements follow, for r²SCAN+rVV10. The steepest slope of a uniform reversal's energy against its polarisation, on the route where it's least, against the coercive fields along c of (111) HfO2 films with Ce, Y or Zr: 7.7 times as large on 5 values (mark 50%). This missed our marks. Films switch by nuclei and moving walls."], "members": [{"member": "Hf0.5Zr0.5O2", "r²SCAN+rVV10": 41.6, "r²SCAN": 41.5, "PBEsol": 37.3, "LDA": 32.2, "HSE06": 38.9}, {"member": "HfO2", "r²SCAN+rVV10": 66.3, "r²SCAN": 66.2, "PBEsol": 58.6, "LDA": 54.3, "HSE06": 59.9}, {"member": "ZrO2", "r²SCAN+rVV10": 29.5, "r²SCAN": 29.0, "PBEsol": 26.3, "LDA": 20.9, "HSE06": 27.1}], "agreement": {"margin": 2.0, "all methods": {"on_each_member's_sign": {"agree": 3, "disagree": 0}, "on_each_pair's_order": {"agree": 3, "disagree": 0}}, "r²SCAN against r²SCAN+rVV10": {"on_each_member's_sign": {"agree": 3, "disagree": 0}, "on_each_pair's_order": {"agree": 3, "disagree": 0}, "mean_difference": -0.233, "mean_absolute_difference_as_percent_of_the_mean_size": 0.5, "mean_absolute_difference_in_changes_between_members_as_percent_of_their_mean_size": 1.1}, "PBEsol against r²SCAN+rVV10": {"on_each_member's_sign": {"agree": 3, "disagree": 0}, "on_each_pair's_order": {"agree": 3, "disagree": 0}, "mean_difference": -5.07, "mean_absolute_difference_as_percent_of_the_mean_size": 11.1, "mean_absolute_difference_in_changes_between_members_as_percent_of_their_mean_size": 12.2}, "LDA against r²SCAN+rVV10": {"on_each_member's_sign": {"agree": 3, "disagree": 0}, "on_each_pair's_order": {"agree": 3, "disagree": 0}, "mean_difference": -10.0, "mean_absolute_difference_as_percent_of_the_mean_size": 21.8, "mean_absolute_difference_in_changes_between_members_as_percent_of_their_mean_size": 9.2}, "HSE06 against r²SCAN+rVV10": {"on_each_member's_sign": {"agree": 3, "disagree": 0}, "on_each_pair's_order": {"agree": 3, "disagree": 0}, "mean_difference": -3.83, "mean_absolute_difference_as_percent_of_the_mean_size": 8.4, "mean_absolute_difference_in_changes_between_members_as_percent_of_their_mean_size": 10.9}}}, {"quantity": "the barrier to uniform reversal across the cation planes, in meV per formula unit", "methods_and_checks": ["DFT, from structures that the learned potential PET-MAD proposed. Each semilocal functional has its own relaxations, and any other method is a single point on those of r²SCAN+rVV10. A film is a bulk cell, strained from its own composition's stress-free polar phase. A barrier is its top over the starting state, so it leaves out the larger climb from any lower structure on the way. Barriers have no measured values. The nearest checks against measurements follow, for r²SCAN+rVV10. The steepest slope of a uniform reversal's energy against its polarisation, on the route where it's least, against the coercive fields along c of (111) HfO2 films with Ce, Y or Zr: 7.7 times as large on 5 values (mark 50%). This missed our marks. Films switch by nuclei and moving walls."], "members": [{"member": "Hf0.5Zr0.5O2", "r²SCAN+rVV10": 119.8, "r²SCAN": 128.4, "PBEsol": 121.7, "LDA": 123.1, "HSE06": 144.5}, {"member": "HfO2", "r²SCAN+rVV10": 135.3, "r²SCAN": 143.9, "PBEsol": 135.3, "LDA": 136.1, "HSE06": 155.5}, {"member": "ZrO2", "r²SCAN+rVV10": 104.3, "r²SCAN": 113.0, "PBEsol": 108.1, "LDA": 110.1, "HSE06": 131.9}], "agreement": {"margin": 2.0, "all methods": {"on_each_member's_sign": {"agree": 3, "disagree": 0}, "on_each_pair's_order": {"agree": 3, "disagree": 0}}, "r²SCAN against r²SCAN+rVV10": {"on_each_member's_sign": {"agree": 3, "disagree": 0}, "on_each_pair's_order": {"agree": 3, "disagree": 0}, "mean_difference": 8.63, "mean_absolute_difference_as_percent_of_the_mean_size": 7.2, "mean_absolute_difference_in_changes_between_members_as_percent_of_their_mean_size": 0.3}, "PBEsol against r²SCAN+rVV10": {"on_each_member's_sign": {"agree": 3, "disagree": 0}, "on_each_pair's_order": {"agree": 3, "disagree": 0}, "mean_difference": 1.9, "mean_absolute_difference_as_percent_of_the_mean_size": 1.6, "mean_absolute_difference_in_changes_between_members_as_percent_of_their_mean_size": 12.3}, "LDA against r²SCAN+rVV10": {"on_each_member's_sign": {"agree": 3, "disagree": 0}, "on_each_pair's_order": {"agree": 3, "disagree": 0}, "mean_difference": 3.3, "mean_absolute_difference_as_percent_of_the_mean_size": 2.8, "mean_absolute_difference_in_changes_between_members_as_percent_of_their_mean_size": 16.1}, "HSE06 against r²SCAN+rVV10": {"on_each_member's_sign": {"agree": 3, "disagree": 0}, "on_each_pair's_order": {"agree": 3, "disagree": 0}, "mean_difference": 24.2, "mean_absolute_difference_as_percent_of_the_mean_size": 20.2, "mean_absolute_difference_in_changes_between_members_as_percent_of_their_mean_size": 23.9}}}, {"quantity": "the barrier on the lowest free path found, in meV per formula unit", "methods_and_checks": ["DFT, from structures that the learned potential PET-MAD proposed. Each semilocal functional has its own relaxations, and any other method is a single point on those of r²SCAN+rVV10. A film is a bulk cell, strained from its own composition's stress-free polar phase. A barrier is its top over the starting state, so it leaves out the larger climb from any lower structure on the way. On a free path the rows of atoms needn't reverse in step, so its barrier depends on the cell's size. The main method is r²SCAN+rVV10. The other methods have only the saddle that is highest in the main one. Barriers have no measured values. The nearest checks against measurements follow, for r²SCAN+rVV10. The steepest slope of a uniform reversal's energy against its polarisation, on the route where it's least, against the coercive fields along c of (111) HfO2 films with Ce, Y or Zr: 7.7 times as large on 5 values (mark 50%). This missed our marks. Films switch by nuclei and moving walls."], "members": [{"member": "Hf0.5Zr0.5O2", "r²SCAN+rVV10": 29.5, "r²SCAN": 31.1, "PBEsol": 25.7, "LDA": 15.1, "HSE06": 29.0}, {"member": "HfO2", "r²SCAN+rVV10": 33.5, "r²SCAN": 34.2, "PBEsol": 32.4, "LDA": 33.8, "HSE06": 36.3}, {"member": "ZrO2", "r²SCAN+rVV10": 18.8, "r²SCAN": 18.6, "PBEsol": 15.7, "LDA": 11.3, "HSE06": 17.2}], "agreement": {"margin": 2.0, "all methods": {"on_each_member's_sign": {"agree": 3, "disagree": 0}, "on_each_pair's_order": {"agree": 3, "disagree": 0}}, "r²SCAN against r²SCAN+rVV10": {"on_each_member's_sign": {"agree": 3, "disagree": 0}, "on_each_pair's_order": {"agree": 3, "disagree": 0}, "mean_difference": 0.7, "mean_absolute_difference_as_percent_of_the_mean_size": 3.1, "mean_absolute_difference_in_changes_between_members_as_percent_of_their_mean_size": 12.2}, "PBEsol against r²SCAN+rVV10": {"on_each_member's_sign": {"agree": 3, "disagree": 0}, "on_each_pair's_order": {"agree": 3, "disagree": 0}, "mean_difference": -2.67, "mean_absolute_difference_as_percent_of_the_mean_size": 9.8, "mean_absolute_difference_in_changes_between_members_as_percent_of_their_mean_size": 18.4}, "LDA against r²SCAN+rVV10": {"on_each_member's_sign": {"agree": 3, "disagree": 0}, "on_each_pair's_order": {"agree": 3, "disagree": 0}, "mean_difference": -7.2, "mean_absolute_difference_as_percent_of_the_mean_size": 27.1, "mean_absolute_difference_in_changes_between_members_as_percent_of_their_mean_size": 100.0}, "HSE06 against r²SCAN+rVV10": {"on_each_member's_sign": {"agree": 3, "disagree": 0}, "on_each_pair's_order": {"agree": 3, "disagree": 0}, "mean_difference": 0.233, "mean_absolute_difference_as_percent_of_the_mean_size": 6.0, "mean_absolute_difference_in_changes_between_members_as_percent_of_their_mean_size": 29.9}}}, {"quantity": "the polarisation that reverses by the tetragonal structure, in μC/cm²", "methods_and_checks": ["DFT, from structures that the learned potential PET-MAD proposed. Each semilocal functional has its own relaxations, and any other method is a single point on those of r²SCAN+rVV10. A film is a bulk cell, strained from its own composition's stress-free polar phase. The nearest checks against measurements follow, for r²SCAN+rVV10. The polarisation by the tetragonal route, against spontaneous ones inferred from Y-doped HfO2 films: 12% off on 3 values (mark 20%). This met our marks. That polarisation, against √3 times the remanent one of (111) HfO2 films with Ce, Y or Zr: 2.1 times as large on 5 values (mark 20%); the changes are 46% off; 2 of 2 go the right way. This missed our marks. A remanent value counts only the part of a film that is polar and switches."], "members": [{"member": "Hf0.5Zr0.5O2", "r²SCAN+rVV10": 56.9, "r²SCAN": 55.3, "PBEsol": 56.8, "LDA": 57.6}, {"member": "HfO2", "r²SCAN+rVV10": 57.6, "r²SCAN": 55.9, "PBEsol": 57.4, "LDA": 59.1}, {"member": "ZrO2", "r²SCAN+rVV10": 57.2, "r²SCAN": 55.5, "PBEsol": 57.1, "LDA": 57.7}], "agreement": {"margin": 0.3, "all methods": {"on_each_member's_sign": {"agree": 3, "disagree": 0}, "on_each_pair's_order": {"agree": 1, "disagree": 0, "too_close_to_tell": 2}}, "r²SCAN against r²SCAN+rVV10": {"on_each_member's_sign": {"agree": 3, "disagree": 0}, "on_each_pair's_order": {"agree": 2, "disagree": 0, "too_close_to_tell": 1}, "mean_difference": -1.67, "mean_absolute_difference_as_percent_of_the_mean_size": 2.9, "mean_absolute_difference_in_changes_between_members_as_percent_of_their_mean_size": 14.3}, "PBEsol against r²SCAN+rVV10": {"on_each_member's_sign": {"agree": 3, "disagree": 0}, "on_each_pair's_order": {"agree": 1, "disagree": 0, "too_close_to_tell": 2}, "mean_difference": -0.133, "mean_absolute_difference_as_percent_of_the_mean_size": 0.2, "mean_absolute_difference_in_changes_between_members_as_percent_of_their_mean_size": 14.3}, "LDA against r²SCAN+rVV10": {"on_each_member's_sign": {"agree": 3, "disagree": 0}, "on_each_pair's_order": {"agree": 2, "disagree": 0, "too_close_to_tell": 1}, "mean_difference": 0.9, "mean_absolute_difference_as_percent_of_the_mean_size": 1.6, "mean_absolute_difference_in_changes_between_members_as_percent_of_their_mean_size": 142.9}}}, {"quantity": "the polarisation that reverses across the cation planes, in μC/cm²", "methods_and_checks": ["DFT, from structures that the learned potential PET-MAD proposed. Each semilocal functional has its own relaxations, and any other method is a single point on those of r²SCAN+rVV10. A film is a bulk cell, strained from its own composition's stress-free polar phase. The nearest checks against measurements follow, for r²SCAN+rVV10. The polarisation by the tetragonal route, against spontaneous ones inferred from Y-doped HfO2 films: 12% off on 3 values (mark 20%). This met our marks. That polarisation, against √3 times the remanent one of (111) HfO2 films with Ce, Y or Zr: 2.1 times as large on 5 values (mark 20%); the changes are 46% off; 2 of 2 go the right way. This missed our marks. A remanent value counts only the part of a film that is polar and switches."], "members": [{"member": "Hf0.5Zr0.5O2", "r²SCAN+rVV10": 67.2, "r²SCAN": 68.1, "PBEsol": 67.7, "LDA": 68.8}, {"member": "HfO2", "r²SCAN+rVV10": 67.6, "r²SCAN": 68.6, "PBEsol": 68.0, "LDA": 68.6}, {"member": "ZrO2", "r²SCAN+rVV10": 66.2, "r²SCAN": 67.2, "PBEsol": 66.9, "LDA": 68.3}], "agreement": {"margin": 0.3, "all methods": {"on_each_member's_sign": {"agree": 3, "disagree": 0}, "on_each_pair's_order": {"agree": 1, "disagree": 0, "too_close_to_tell": 2}}, "r²SCAN against r²SCAN+rVV10": {"on_each_member's_sign": {"agree": 3, "disagree": 0}, "on_each_pair's_order": {"agree": 3, "disagree": 0}, "mean_difference": 0.967, "mean_absolute_difference_as_percent_of_the_mean_size": 1.4, "mean_absolute_difference_in_changes_between_members_as_percent_of_their_mean_size": 7.1}, "PBEsol against r²SCAN+rVV10": {"on_each_member's_sign": {"agree": 3, "disagree": 0}, "on_each_pair's_order": {"agree": 2, "disagree": 0, "too_close_to_tell": 1}, "mean_difference": 0.533, "mean_absolute_difference_as_percent_of_the_mean_size": 0.8, "mean_absolute_difference_in_changes_between_members_as_percent_of_their_mean_size": 21.4}, "LDA against r²SCAN+rVV10": {"on_each_member's_sign": {"agree": 3, "disagree": 0}, "on_each_pair's_order": {"agree": 1, "disagree": 0, "too_close_to_tell": 2}, "mean_difference": 1.57, "mean_absolute_difference_as_percent_of_the_mean_size": 2.3, "mean_absolute_difference_in_changes_between_members_as_percent_of_their_mean_size": 78.6}}}]}